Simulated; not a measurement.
{"formula": "C12H14BrCuN2", "space_group": "P-1", "property": "Bader charges", "method": {"name": "r²SCAN+rVV10, with Bader's analysis of the density", "program": "our DFT code", "known_error": "In our tests on over 100 crystals, our DFT code's and VASP's mean charges of an element differed by 0.01 e in the median, and by about 0.3 e at most, in perchlorates, where our DFT code's match a calculation with all the electrons."}, "notes": ["Sites are numbered by element in the order of the structure's list, and are given only where an element's atoms differ by 0.05 e or more.", "A Bader charge is not an oxidation state: in a salt it's usually smaller, and in an alloy it also counts how the atoms share the space.", "Our own script averages the atoms' charges, and gives any maximum of the density on a bond between two like atoms of a non-metal or metalloid to those atoms.", "The remaining notes are on the crystal's structure and ground state.", "r²SCAN binds monovalent Cu in halides too weakly against divalent Cu and the metal, by 0.3 to 0.5 eV for each Cu atom in our tests against measurement. So it makes the real CuCl, CuBr and CuI unstable, and halides with less Cu too stable.", "r²SCAN+rVV10 puts Cu's and Ag's filled d levels too high, so such a compound's gap is typically 0.6 to 1.1 eV too narrow, and can close."], "structure": {"cell": {"a": 7.612, "b": 8.824, "c": 9.738, "alpha": 95.81, "beta": 104.34, "gamma": 109.67}, "sites": [["N", "2i", 0.0542, 0.3434, 0.1877], ["N", "2i", 0.314, 0.5804, 0.9599], ["H", "2i", -0.0015, 0.1635, 0.0119], ["H", "2i", 0.0912, 0.5032, 0.3707], ["H", "2i", 0.0663, 0.7174, 0.5063], ["H", "2i", 0.1534, 0.0688, 0.8789], ["H", "2i", 0.1573, 0.1418, 0.6183], ["H", "2i", 0.2114, 0.3425, 0.8448], ["H", "2i", 0.211, 0.0035, 0.5044], ["H", "2i", 0.3787, 0.1092, 0.6756], ["H", "2i", 0.3621, 0.4158, 0.6514], ["H", "2i", 0.4036, 0.3649, 0.4334], ["H", "2i", 0.3131, 0.1559, 0.3423], ["H", "2i", 0.4114, 0.0799, 0.1305], ["H", "2i", 0.4479, 0.7524, 0.538], ["H", "2i", 0.4326, 0.8246, 0.0592], ["Cu", "2i", 0.1721, 0.5178, 0.0965], ["C", "2i", -0.0139, 0.1848, 0.12], ["C", "2i", 0.0346, 0.3741, 0.32], ["C", "2i", 0.0528, 0.7486, 0.613], ["C", "2i", 0.1015, 0.9438, 0.8192], ["C", "2i", 0.1245, 0.9128, 0.6827], ["C", "2i", 0.2226, 0.0489, 0.6159], ["C", "2i", 0.2981, 0.469, 0.8478], ["C", "2i", 0.3805, 0.5116, 0.7389], ["C", "2i", 0.4212, 0.7388, 0.9663], ["C", "2i", 0.4408, 0.2704, 0.3802], ["C", "2i", 0.4833, 0.6762, 0.7411], ["C", "2i", 0.4934, 0.2095, 0.1391], ["Br", "2i", 0.2099, 0.7805, 0.252]], "relaxed_in": "r²SCAN+rVV10", "starting_structure": "a measured one from the Crystallography Open Database"}, "values": {"mean_charges_e": {"N": -1.32, "H": 0.06, "Cu": 0.61, "C": 0.15, "Br": -0.7}, "charges_of_unlike_sites_e": {"H1": 0.09, "H2": 0.09, "H3": 0.08, "H4": 0.05, "H5": 0.03, "H6": 0.08, "H7": 0.05, "H8": 0.07, "H9": 0.06, "H10": 0.01, "H11": 0.05, "H12": 0.08, "H13": 0.07, "H14": 0.09, "C1": 0.5, "C2": 0.5, "C3": -0.03, "C4": -0.03, "C5": 0.0, "C6": -0.04, "C7": 0.52, "C8": -0.03, "C9": 0.5, "C10": -0.03, "C11": 0.0, "C12": -0.03}, "mean_basin_volumes_Å3": {"N": 12.2, "H": 6.3, "Cu": 15.9, "C": 10.3, "Br": 38.9}}, "ground_state": {"method": "r²SCAN+rVV10", "program": "our DFT code", "energy_above_hull_meV_per_atom": 162, "magnetic_order": "none"}, "notes_on_the_results": {"notes": ["The remaining notes are on the crystal's structure and ground state.", "Its volume ends 8% smaller than in the measured structure from which it began. The calculation leaves out thermal and zero-point expansion."]}, "run_times": {"this_property": ["Our DFT code, r²SCAN+rVV10 single point with Bader charges (60 atoms, 72 k-points): 51 s on 16 vCPUs (Intel Xeon)."]}}